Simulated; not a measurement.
{"formula": "YTa(PO4)2(SO4)", "space_group": "Cc", "property": "band gap under pressure", "method": {"name": "r²SCAN, from cells of slightly less and more volume with the shape and atoms relaxed, at 0 K", "program": "dft", "known_error": "In our tests of r²SCAN on nine mostly stiff crystals without moments, the gap's dE/d ln V was on average 1.0 eV from the measured one and its dE/dP 7 meV per GPa, though a soft crystal's error per GPa can be many times that."}, "notes": ["The slopes leave out spin–orbit coupling, which can change them.", "The remaining notes are on the crystal's structure and ground state.", "In a wide-gap oxide of Ti, V, Nb, Ta, Mo or W, the gap in r²SCAN is typically 0 to 15% below the measured edge of absorption, by our tests."], "caution": "Some of these results are doubtful; see the notes after them.", "values": {"gap_slope_with_pressure_meV_per_GPa": null, "gap_slope_with_log_volume_eV": null, "least_direct_gap_slope_with_log_volume_eV": null, "hydrostatic_bulk_modulus_GPa": null}, "structure": {"cell": {"a": 15.49, "b": 8.919, "c": 9.241, "beta": 124.73}, "sites": [["Y", "4a", -0.0028, 0.2492, -0.008], ["Ta", "4a", 0.2169, 0.2606, 0.6487], ["P", "4a", 0.127, 0.4715, 0.8352], ["P", "4a", 0.4659, 0.3663, 0.8308], ["S", "4a", 0.2442, 0.0811, 0.3408], ["O", "4a", 0.0519, 0.4377, 0.1772], ["O", "4a", 0.0778, 0.3578, 0.8857], ["O", "4a", 0.0671, 0.2121, 0.491], ["O", "4a", 0.1606, 0.1615, 0.1894], ["O", "4a", 0.2019, 0.4212, 0.4962], ["O", "4a", 0.2028, 0.3874, 0.7992], ["O", "4a", 0.2306, 0.084, 0.8046], ["O", "4a", 0.2407, 0.105, 0.4973], ["O", "4a", 0.345, 0.1248, 0.377], ["O", "4a", 0.3688, 0.2773, 0.7996], ["O", "4a", 0.4601, 0.4744, 0.3763], ["O", "4a", 0.4646, 0.3523, 0.6689]], "relaxed_in": "r²SCAN", "starting_structure": "a calculated one from the Materials Project"}, "ground_state": {"method": "r²SCAN", "program": "dft", "energy_above_hull_meV_per_atom": 36, "band_gap_eV": 3.66, "band_gap_with_spin_orbit_eV": 3.6, "magnetic_order": "none"}, "notes_on_the_results": {"notes": ["Under pressure the structure rearranges, with atoms moving by up to 0.32 Å, so the numbers that follow may be far off, and don't count as results. With 2% less and more volume (steps of 0.02 in ln V), and the shape and atoms relaxed, the pressure changes by +0.11 and −1.83 GPa, which is a bulk modulus of 48.6 GPa. Each 1% of volume changes a by −0.21%, b by −0.04% and c by 0.65%, and the angles too. The r²SCAN gap changes by +19 meV when squeezed and by −25 meV when stretched, so dE/d ln V is −1.11 eV and dE/dP is 22.9 meV per GPa. The gap stays direct, so the least direct gap has nearly the same slope.", "Its elastic constants didn't settle whether the structure is mechanically stable, and these results are for it with its symmetry kept."]}, "run_times": {"this_property": ["r²SCAN relaxation in a fixed cell, 9 runs (34 atoms, 72 k-points): from 51 s (4 steps) to 2.7 min (7 steps) on 16 vCPUs (Intel Xeon), summing to 16 min.", "r²SCAN single point with band energies, 3 runs (34 atoms, 24 k-points): from 23 s (bands at 34 k-points) to 37 s (bands at 49 k-points) on 16 vCPUs (Intel Xeon), summing to 97 s.", "Together these used 4.7 vCPU-hours."]}}